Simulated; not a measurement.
{"formula": "Y6P5Te", "space_group": "C2/m", "property": "optical response and colour of a metal", "method": {"name": "r²SCAN", "program": "dft", "known_error": "In our tests on 21 metals, its reflectance near 633 nm missed the measured one by 4 percentage points in the median, but by 19 to 28 in copper, TiN and AuAl₂, and in an earlier test by 38 in VN."}, "notes": ["The spectrum is that of independent particles, without local fields or spin–orbit coupling. The free electrons' damping isn't calculated, but taken as 0.1 eV. The transitions between bands are smeared by 0.1 eV, and their lifetimes, which would smooth peaks and dips, are left out.", "A reflectance is a flat surface's at normal incidence, and the colour is that of its mirror reflection in daylight. They and ε are means over polarisations. The film is free-standing and has that mean ε, and the sunlight is AM1.5G. The sphere is far smaller than the wavelength, and a value for a range is a mean over photon energy.", "The lowest plasmon is taken as the first energy at which ε₁ rises through zero with an ε₂ under 2, or under 5 if that zero is sharp. The strongest peak of energy loss can lie far higher."], "values": {"unscreened_plasma_energy_of_free_electrons_eV": 3.26, "polarisation_of_plasmon_and_onset": "none, as they are those of the mean ε", "lowest_plasmon_eV": 1.01, "interband_onset_eV": null, "width_of_clear_window_above_plasmon_eV": 0.55, "reflectance_percent": {"450 nm": 35, "550 nm": 35, "633 nm": 34, "650 nm": 34}, "permittivity_at_633_nm": {"ε1": 11, "ε2": 7.0}, "interband_ε2": {"0.5 eV": 1.0, "0.75 eV": 0.27, "1 eV": 0.11, "1.25 eV": 0.06, "1.5 eV": 0.36, "2 eV": 7.0, "3 eV": 9.1, "5 eV": 8.8}, "colour_CIELAB": {"L*": 66, "a*": -1, "b*": 0, "C*": 1}, "sunlight_absorbed_by_an_opaque_piece_percent": 65, "daylight_through_a_10_nm_film_percent": 42, "width_of_hyperbolic_range_eV": 0.0, "absorption_of_a_small_sphere_in_water_um2_per_um3": {"400 to 700 nm": 10, "700 to 1350 nm": 4.3}, "mean_interband_ε2_from_800_to_2500_nm": 0.25}, "structure": {"cell": {"a": 7.066, "b": 12.216, "c": 7.054, "beta": 109.6}, "sites": [["Y", "4i", 0.2348, 0, 0.7598], ["Y", "8j", 0.2369, 0.1763, 0.2405], ["P", "2a", 0, 0, 0], ["P", "4g", 0, 0.338, 0], ["P", "4h", 0, 0.1671, 0.5], ["Te", "2d", 0, 0.5, 0.5]], "relaxed_in": "r²SCAN", "starting_structure": "a calculated one from the Alexandria database"}, "ground_state": {"method": "r²SCAN", "program": "dft", "energy_above_hull_meV_per_atom": 14, "magnetic_order": "none"}, "notes_on_the_results": {"notes": ["With the transitions between bands, the lowest plasmon lies at 1.01 eV, where the mean ε₁ rises through zero and ε₂, with the free electrons' part, is 1.1.", "Up to 8 eV, the mean ε₂ of the transitions between bands has a local peak of 9.6 at 4.4 eV. It is already over 1 at 0.3 eV, the lowest energy that is looked at, so no onset is given. But it falls under 1 higher up. Counting only energies below 5 eV, it stays there longest from 0.51 eV, and that stretch ends at 1.56 eV. It stays under 1 from the plasmon up to 1.56 eV, which is a clear window of 0.55 eV.", "Between 0.5 and 5 eV, a small sphere of it in water absorbs with its most prominent peak at 0.90 eV, where its cross-section for each volume is 58 μm² per μm³ and ε is −3.4 + 1.6i for the polarisation that absorbs most. The sphere's plasmon needs ε₁ near −3.5 and a small ε₂."]}, "run_times": {"this_property": ["r²SCAN single point with independent-particle optics (12 atoms, 6×6×6 k-mesh, 166 bands, k·p interpolation between the k-points): 55 s on 16 vCPUs (AMD EPYC)."]}}